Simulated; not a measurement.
{"formula": "BaAgBiTe3", "space_group": "P2_1/m", "property": "electronic permittivity and Born charges", "method": {"name": "HSE06 perturbation theory, with the ions held, on the structure from r²SCAN+rVV10", "program": "dft", "known_error": "In our tests of HSE06 on 19 crystals without moments, the electronic permittivity was typically 2% from the measured one, and at worst 35% too low."}, "notes": ["The structure's stability wasn't tested in HSE06.", "The remaining notes are on the crystal's structure and ground state.", "The ground state's two gaps alone don't show whether spin–orbit coupling has inverted the bands.", "r²SCAN+rVV10 puts Cu's and Ag's filled d levels too high, so such a compound's gap is typically 0.6 to 1.1 eV too narrow, and can close.", "With spin–orbit coupling a gap in r²SCAN+rVV10 is usually too narrow, unless the bands are inverted, so it needn't be nearer the real one than the gap without."], "caution": "Some of these results are doubtful; see the notes after them.", "values": {"electronic_permittivity": null, "refractive_index": null, "principal_refractive_indices": null, "birefringence": null, "reflectance_below_the_gap": null, "electronic_polarisability_Å3_per_formula_unit": null, "electronic_permittivity_tensor": null, "born_charges_e": null}, "structure": {"cell": {"a": 9.26, "b": 4.551, "c": 10.009, "beta": 103.71}, "sites": [["Ag", "2e", 0.073, 0.25, 0.0804], ["Ba", "2e", 0.1878, 0.25, 0.7546], ["Bi", "2e", 0.6715, 0.25, 0.6504], ["Te", "2e", 0.1045, 0.25, 0.3783], ["Te", "2e", 0.559, 0.25, 0.3337], ["Te", "2e", 0.7554, 0.25, 0.9745]], "relaxed_in": "r²SCAN+rVV10", "starting_structure": "a calculated one from the Alexandria database"}, "ground_state": {"method": "r²SCAN+rVV10", "program": "dft", "energy_above_hull_meV_per_atom": 4, "magnetic_order": "none"}, "notes_on_the_results": {"notes": ["Those differ slightly, which adds to the error of any difference between the runs, and can by itself fail a check.", "The numbers that follow are only as calculated, and are too unsure to count as results. The response to a field didn't converge with the k-points of our usual mesh, and no finer one was run.", "Electronic permittivity ε∞, with the ions held: 11.37 along b, and from 8.17 to 10.31 in the plane of a and c, with a mean of 9.95. Well below the gap and above the vibrations, the mean gives a refractive index of 3.155, and the birefringence is 0.514.", "Born charges in e, as means over directions: Ag +0.89 (principal values +0.37, +1.09 and +1.21), Ba +3.20 (principal values +2.73, +2.85 and +4.01), Bi +5.37 (principal values +2.74, +6.06 and +7.32), Te1 −3.38 (principal values −4.65, −3.50 and −1.97), Te2 −3.32 (principal values −4.24, −3.12 and −2.62), Te3 −2.76 (principal values −4.44, −2.37 and −1.48).", "Where the gap without exact exchange is narrow or closed, as it is here, HSE06's electronic permittivity can be far off.", "Spin–orbit coupling more than halves the gap in r²SCAN+rVV10, so these values, which leave it out, may be far off."]}, "run_times": {"this_property": ["HSE06 single point (12 atoms, 24 k-points): 31 s on 16 vCPUs (AMD EPYC).", "HSE06 DFPT permittivity and Born charges with their ground state (12 atoms, 24 k-points): 20 min on 32 vCPUs (AMD EPYC).", "r²SCAN DFPT permittivity and Born charges with their ground state (12 atoms, 24 k-points): 2.1 min on 16 vCPUs (AMD EPYC).", "r²SCAN DFPT permittivity and Born charges with their ground state (12 atoms, 60 k-points, 250-point k-mesh for the density and further k-points of its own for the field's response): 2.5 min on 16 vCPUs (AMD EPYC).", "Together these used 12 vCPU-hours."]}}